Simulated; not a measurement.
{"conductor": "Mo (bcc)", "grain_boundary": "asymmetric 48.9° boundary (1 -4 0)/(-10 -2 7) (Σ51)", "guest": "C", "series": ["One C atom in each repeat of the asymmetric 48.9° boundary (1 -4 0)/(-10 -2 7) (Σ51) of Mo (bcc)"], "method_of_the_energies": "Plane-wave PAW DFT in our DFT code, at 0 K, without vibrations or spin–orbit coupling. The periodic cell has 257 atoms, and two boundaries about 17 Å apart, which an inversion makes alike. r²SCAN relaxed its atoms (to 0.015 eV/Å, on a coarser mesh, and without the program's test for saddles) and its third vector. The energies are single points on a mesh of 16 k-points in the whole zone, in a single layer along the normal, with a Gaussian smearing of 0.15 eV extrapolated to none, and with the search for lower electronic states on. Those in PBEsol and RPBE are on r²SCAN's structures, scaled evenly to each method's own bulk volume. The plane waves fade out smoothly around 540 eV in r²SCAN, 510 eV in PBEsol and 510 eV in RPBE. The segregation energy is the cost of moving the guest to the boundary from the perfect crystal, so a negative one favours the boundary. In the perfect crystal the guest has the lowest of 2 forms that r²SCAN relaxed, in holes that a learned potential proposed or in an atom's place. That cell is fixed, and has 144 sites and 64 k-points. Any of the host's atoms that are gained or lost count at the bulk's energy. The clean boundary has the same cutoffs and k-points.", "method_of_the_resistance": "Landauer transmission at zero bias between two semi-infinite perfect crystals, from plane-wave PAW DFT in our DFT code, in r²SCAN, PBEsol and LAK (the meta-GGA of Lebeda, Aschebrock and Kümmel), all on one structure. The junction's potential comes from a slab of 364 atoms, with about 15 Å or more of each crystal, k-points that span 38 Å or more, a Gaussian smearing of 0.1 eV and no search for lower electronic states. Each crystal's potential comes from a bulk run of its own. The plane waves fade out smoothly around 540 eV in r²SCAN, 510 eV in PBEsol and 570 eV in LAK. The conductance per area, G, is averaged over the electrons' energies at 300 K, with the atoms at rest, and is summed over 42 inequivalent k-points in r²SCAN, on a fixed mesh of 10×8. With G₁ and G₂ the perfect crystals' ballistic conductances, the specific resistance is 1/G − (1/G₁ + 1/G₂)/2, a formula that takes the arriving electrons' directions to be randomised. 1 fΩ m² is 10⁻¹⁵ Ω m². The junction is one boundary of the periodic cell, cut midway to the next on each side, and not relaxed again. The program's second, refined self-consistent run was left out.", "structure_found_by": "The clean boundary is the lowest that r²SCAN relaxed after a search on learned potentials. The learned potential PET-MAD relaxed one C atom in each of 209 of the boundary's holes, which gave 123 unlike sites that lie within 4 Å of its plane and beside a disturbed atom. This series takes that potential's three lowest, and others spread evenly over its ranks. This one was number 90 from the lowest, and r²SCAN relaxed it, with no annealing. The guests repeat with the cell.", "tests": "For three lone O and C atoms at such boundaries in Ru and Cu, finer meshes at the boundary changed the segregation energy by at most 0.025 eV (2.5%). A finer sum over k-points, with 15 Å of each crystal in place of 11, changed the added resistance by at most 3% of itself. Thicker grains weren't tested with a guest. Without one, grains about 1.7 times as thick changed the resistance by 7% in MoSi2, by 4% in Cu and by under 2% in seven other conductors. On 15 ordered grain boundaries in 11 conductors, 25 Å of each crystal in the slab changed the resistance by at most 0.5%. As a second code, SIESTA with TBtrans repeated 21 of our smaller general boundaries and faults in PBEsol, on the same structures and by the same formula. Of those, 9 had guests, and all were drawn at random. Our DFT code's whole resistance differed from SIESTA's by a median 0.9%, and by at most 19%.", "lab_check": "We found no usable measurement of what a known amount of an impurity adds to a boundary's resistance. On elemental metals' clean boundaries this method missed its lab check, as in earlier studies, since real polycrystals resisted up to several times as much. These energies haven't been compared with measurements.", "geometry": {"chosen": "At random, from the boundaries with unlike planes on the two sides that fit a small periodic cell, are turned by over 15° and lie over 10° from a symmetric one, leaving out those near Σ3 to Σ11. It stands for a general boundary, but isn't a draw from a real film's.", "lower grain": {"plane": "(1 -4 0)", "along_x": "[0 0 -1]"}, "upper grain": {"plane": "(-10 -2 7)", "along_x": "[-1 -2 -2]"}, "disorientation_deg": 48.9, "that_smallest_equivalent_rotation's_axis_from_the_boundary's_normal_deg": 46, "sigma": 51, "largest_strain_of_either_grain_in_the_plane_percent": 0.0, "r²SCAN_lattice_constants_A": [3.151, 3.151, 3.151]}, "guests_per_nm2": 0.81, "segregation_energy_eV": {"r²SCAN": -0.38, "PBEsol": -0.41, "RPBE": -0.38}, "resistance": {"r²SCAN": {"specific_resistance_fOhm_m2": 1.04, "conductance_per_fOhm_m2": 0.5368, "perfect_crystal's_ballistic_conductance_per_fOhm_m2": {"lower grain": 1.24, "upper grain": 1.18}, "percent_of_channels_reflected": {"lower grain": 56.8, "upper grain": 54.7}, "percent_that_must_reflect_for_want_of_a_channel_at_the_same_wavevector_of_this_cell": {"lower grain": 9.0, "upper grain": 4.0}, "change_in_the_resistance_on_every_other_k_point_percent": 0.3}, "PBEsol": {"specific_resistance_fOhm_m2": 1.0, "conductance_per_fOhm_m2": 0.5552, "perfect_crystal's_ballistic_conductance_per_fOhm_m2": {"lower grain": 1.28, "upper grain": 1.22}, "percent_of_channels_reflected": {"lower grain": 56.8, "upper grain": 54.6}, "percent_that_must_reflect_for_want_of_a_channel_at_the_same_wavevector_of_this_cell": {"lower grain": 9.0, "upper grain": 4.0}, "change_in_the_resistance_on_every_other_k_point_percent": 1.1}, "LAK": {"specific_resistance_fOhm_m2": 1.08, "conductance_per_fOhm_m2": 0.5159, "perfect_crystal's_ballistic_conductance_per_fOhm_m2": {"lower grain": 1.2, "upper grain": 1.14}, "percent_of_channels_reflected": {"lower grain": 56.9, "upper grain": 54.8}, "percent_that_must_reflect_for_want_of_a_channel_at_the_same_wavevector_of_this_cell": {"lower grain": 9.0, "upper grain": 4.0}, "change_in_the_resistance_on_every_other_k_point_percent": 0.0}}, "its_range_across_methods_as_percent_of_their_mean": 7.6, "resistivity_that_one_such_boundary_across_a_line_every_10_nm_would_add_uOhm_cm": {"r²SCAN": 10.4, "PBEsol": 10.0, "LAK": 10.8}, "the_clean_boundary": {"r²SCAN_energy_J_m2": 2.24, "specific_resistance_fOhm_m2": {"r²SCAN": 1.02, "PBEsol": 0.982, "LAK": 1.07}}, "added_resistance": {"fOhm_m2": {"r²SCAN": 0.02, "PBEsol": 0.021, "LAK": 0.016}, "as_percent_of_the_clean": {"r²SCAN": 1.9, "PBEsol": 2.1, "LAK": 1.5}, "agreement": "Every method has the resistance rise.", "fOhm_m2_on_every_other_k_point": {"r²SCAN": 0.016, "PBEsol": 0.02, "LAK": 0.009}}, "the_boundary": {"about": "In r²SCAN, against the perfect crystal with as many atoms. An atom is disturbed if its dozen or so nearest neighbours lie, as a root mean square, over 0.27 Å from their places on either side. Those counts, the distances and the holes are of the host's atoms alone. A guest's neighbours reach to 1.25 times its shortest bond to another element, allowing for the atoms' sizes.", "guests": [{"height_over_the_boundary's_plane_A": -2.7, "neighbours_A": [["Mo", 1.97], ["Mo", 1.98], ["Mo", 2.1], ["Mo", 2.1], ["Mo", 2.13], ["Mo", 2.18]], "Voronoi_volume_A3": 9.0, "Bader_charge_e": -1.55}], "the_guest_in_the_bulk": {"sort": "an added atom", "neighbours_A": [["Mo", 1.95], ["Mo", 1.95], ["Mo", 2.18], ["Mo", 2.18], ["Mo", 2.18], ["Mo", 2.18]], "Voronoi_volume_A3": 9.2, "Bader_charge_e": -1.56}, "farthest_that_a_host_atom_moved_A": 0.37, "with_the_guests": {"repeat's_area_A2": 122.8, "excess_volume_A3_per_A2": 0.29, "disturbed_atoms_per_nm2": 35.8, "thickness_of_their_layer_A": 6.2, "change_in_pairs_within_3.8_A_per_nm2": {"Mo–Mo": -10.6}, "shortest_distances_A": {"Mo–Mo": {"here": 2.44, "in_the_bulk": 2.73}}, "roomiest_hole's_distance_to_its_atoms_A": {"here": 2.18, "in_the_bulk": 1.76}}, "clean": {"repeat's_area_A2": 122.8, "excess_volume_A3_per_A2": 0.25, "disturbed_atoms_per_nm2": 34.2, "thickness_of_their_layer_A": 6.2, "change_in_pairs_within_3.8_A_per_nm2": {"Mo–Mo": -9.0}, "shortest_distances_A": {"Mo–Mo": {"here": 2.43, "in_the_bulk": 2.73}}, "roomiest_hole's_distance_to_its_atoms_A": {"here": 2.2, "in_the_bulk": 1.76}}}, "structure": {"repeat_in_the_plane_A": [[9.4523, 0.0, 0.0], [0.0, 12.991, 0.0]], "lower_crystal": {"fills_the_heights_below_A": 0.0, "vectors_A": [[-3.1508, 0.0, 0.0], [0.0, -12.991, 0.0], [1.5754, -4.9671, 0.3821]], "atoms_A": [["Mo", 2.363, 8.979, -0.191]]}, "atoms_between_A": [["Mo", 7.092, 4.009, 0.187], ["Mo", 3.938, 4.009, 0.188], ["Mo", 0.783, 4.012, 0.195], ["Mo", 8.664, 12.035, 0.567], ["Mo", 2.358, 12.037, 0.576], ["Mo", 5.514, 12.035, 0.576], ["Mo", 3.942, 7.072, 0.941], ["Mo", 0.788, 7.071, 0.958], ["Mo", 7.093, 7.065, 0.96], ["Mo", 2.358, 2.101, 1.335], ["Mo", 5.516, 2.095, 1.347], ["Mo", 8.662, 2.094, 1.351], ["Mo", 3.934, 10.135, 1.706], ["Mo", 0.783, 10.13, 1.719], ["Mo", 7.083, 10.129, 1.723], ["Mo", 2.366, 5.156, 2.074], ["Mo", 5.523, 5.146, 2.098], ["Mo", 8.659, 5.146, 2.11], ["Mo", 3.936, 0.189, 2.489], ["Mo", 7.086, 0.188, 2.492], ["Mo", 0.775, 0.19, 2.504], ["Mo", 8.645, 8.219, 2.855], ["Mo", 2.392, 8.224, 2.856], ["Mo", 5.526, 8.213, 2.872], ["Mo", 3.938, 3.243, 3.233], ["Mo", 7.094, 3.239, 3.249], ["Mo", 0.776, 3.257, 3.267], ["Mo", 8.647, 11.294, 3.617], ["Mo", 5.503, 11.291, 3.639], ["Mo", 2.353, 11.295, 3.648], ["Mo", 3.997, 6.27, 3.954], ["Mo", 0.779, 6.335, 4.011], ["Mo", 7.083, 6.272, 4.016], ["Mo", 2.336, 1.353, 4.386], ["Mo", 5.512, 1.333, 4.389], ["Mo", 8.656, 1.325, 4.435], ["Mo", 0.787, 9.363, 4.716], ["Mo", 3.954, 9.419, 4.741], ["Mo", 7.037, 9.38, 4.767], ["Mo", 2.393, 4.416, 5.055], ["Mo", 5.531, 4.41, 5.178], ["Mo", 8.636, 4.41, 5.224], ["Mo", 3.941, 12.438, 5.557], ["Mo", 7.069, 12.446, 5.558], ["Mo", 0.775, 12.435, 5.58], ["C", 0.79, 7.504, 5.755], ["Mo", 2.767, 7.422, 5.876], ["Mo", 5.577, 7.385, 6.018], ["Mo", 8.298, 7.446, 6.059], ["Mo", 3.969, 2.461, 6.223], ["Mo", 7.079, 2.467, 6.245], ["Mo", 0.673, 2.504, 6.342], ["Mo", 8.569, 10.49, 6.56], ["Mo", 5.386, 10.495, 6.7], ["Mo", 2.349, 10.704, 6.82], ["Mo", 0.853, 5.688, 6.95], ["Mo", 4.043, 5.579, 7.166], ["Mo", 2.469, 0.64, 7.407], ["Mo", 7.193, 5.421, 7.471], ["Mo", 0.964, 8.656, 7.501], ["Mo", 5.496, 0.625, 7.543], ["Mo", 8.733, 0.448, 7.619], ["Mo", 3.955, 8.621, 7.811], ["Mo", 2.397, 3.631, 7.824], ["Mo", 6.99, 8.609, 8.06], ["Mo", 5.397, 3.536, 8.14], ["Mo", 6.789, 11.574, 8.447], ["Mo", 7.872, 2.701, 8.747], ["Mo", 9.135, 7.326, 9.09], ["Mo", 9.054, 10.479, 9.096], ["Mo", 0.299, 4.717, 9.243], ["Mo", 0.952, 2.078, 9.377], ["Mo", 1.524, 12.398, 9.42], ["Mo", 2.565, 7.073, 9.525], ["Mo", 2.111, 9.782, 9.649], ["Mo", 3.691, 1.768, 9.752], ["Mo", 4.154, 12.138, 9.754], ["Mo", 3.185, 4.505, 9.97], ["Mo", 5.254, 6.787, 10.018], ["Mo", 4.822, 9.472, 10.066], ["Mo", 6.298, 1.348, 10.398], ["Mo", 5.825, 4.115, 10.526], ["Mo", 7.377, 9.083, 10.801], ["Mo", 6.872, 11.729, 10.881], ["Mo", 7.782, 6.317, 10.922], ["Mo", 8.378, 3.646, 11.146], ["Mo", 8.901, 0.954, 11.164], ["Mo", 0.052, 11.337, 11.445], ["Mo", 0.516, 8.624, 11.454], ["Mo", 1.028, 5.981, 11.569], ["Mo", 1.581, 3.275, 11.728], ["Mo", 2.14, 0.619, 11.793], ["Mo", 2.682, 10.946, 11.934], ["Mo", 3.179, 8.236, 12.021], ["Mo", 3.682, 5.636, 12.186], ["Mo", 4.22, 2.884, 12.322], ["Mo", 4.719, 0.26, 12.377], ["Mo", 5.24, 10.555, 12.555], ["Mo", 5.769, 7.887, 12.645], ["Mo", 6.29, 5.228, 12.848], ["Mo", 6.816, 2.508, 12.965], ["Mo", 7.347, 12.87, 13.13], ["Mo", 7.89, 10.143, 13.263], ["Mo", 8.395, 7.5, 13.341], ["Mo", 8.926, 4.815, 13.485], ["Mo", 0.012, 2.131, 13.605], ["Mo", 0.543, 12.467, 13.751], ["Mo", 1.078, 9.772, 13.866], ["Mo", 1.575, 7.113, 13.975], ["Mo", 2.109, 4.439, 14.108], ["Mo", 2.635, 1.762, 14.23], ["Mo", 3.166, 12.083, 14.345], ["Mo", 3.682, 9.403, 14.476], ["Mo", 4.201, 6.742, 14.606], ["Mo", 4.725, 4.065, 14.733], ["Mo", 5.247, 1.386, 14.87], ["Mo", 5.775, 11.705, 14.986], ["Mo", 6.294, 9.026, 15.114], ["Mo", 6.829, 6.357, 15.242], ["Mo", 7.355, 3.675, 15.386], ["Mo", 7.887, 1.005, 15.516], ["Mo", 8.41, 11.314, 15.642], ["Mo", 8.936, 8.637, 15.777], ["Mo", 0.006, 5.97, 15.888], ["Mo", 0.53, 3.299, 16.028], ["Mo", 1.065, 0.623, 16.153], ["Mo", 1.58, 10.936, 16.277], ["Mo", 2.108, 8.261, 16.403], ["Mo", 2.63, 5.589, 16.527]], "upper_crystal": {"fills_the_heights_above_A": 16.591, "vectors_A": [[9.4523, 0.0, 0.0], [0.0, 12.991, 0.0], [0.5251, -2.6746, 0.1274]], "atoms_A": [["Mo", 2.63, 5.589, 16.527]]}}, "run_times": ["relaxations of the guest in the boundary's holes, on the learned potential PET-MAD (257 atoms): 922 s on 32 vCPUs (AMD EPYC).", "r²SCAN relaxation of the boundary with its guest, in our DFT code (257 atoms): 23 s on one H200.", "r²SCAN single points of the grains' perfect crystals, in our DFT code, 2 runs (1 atoms): 8 to 14 s each on one H200.", "r²SCAN relaxation of the clean boundary, in our DFT code (255 atoms): 17 s on one H200.", "relaxations of the guest in the perfect crystal's holes, on the learned potential PET-MAD (145 atoms): 44 s on 32 vCPUs (AMD EPYC).", "r²SCAN relaxation of the guest in the perfect crystal, in our DFT code, 2 runs (144 to 145 atoms): 14 to 24 s each on one H200.", "r²SCAN single point of the perfect supercell, in our DFT code, 2 runs (144 atoms): 8 to 79 s each on one H200.", "r²SCAN single point of the guest in the perfect crystal, in our DFT code (145 atoms): 89 s on one H200.", "PBEsol relaxation of the bulk, in our DFT code (1 atoms): 7 s on 16 vCPUs (AMD EPYC).", "PBEsol single point of the guest in the perfect crystal, in our DFT code (145 atoms): 55 s on one H200.", "PBEsol single point of the perfect supercell, in our DFT code (144 atoms): 38 s on one H200.", "RPBE relaxation of the bulk, in our DFT code (1 atoms): 9 s on 16 vCPUs (AMD EPYC).", "RPBE single point of the guest in the perfect crystal, in our DFT code (145 atoms): 60 s on one H100.", "RPBE single point of the perfect supercell, in our DFT code (144 atoms): 38 s on one H200.", "r²SCAN single point of the bicrystal with its guests, in our DFT code (257 atoms): 149 s on one H200.", "PBEsol single point of the bicrystal with its guests, in our DFT code (257 atoms): 83 s on one H200.", "PBEsol single points of the grains' perfect crystals, in our DFT code (1 atoms): 10 s on one H200.", "RPBE single point of the bicrystal with its guests, in our DFT code (257 atoms): 95 s on one H200.", "RPBE single points of the grains' perfect crystals, in our DFT code (1 atoms): 11 s on one H200.", "r²SCAN single point of the bicrystal, in our DFT code (255 atoms): 132 s on one H200.", "PBEsol single point of the bicrystal, in our DFT code (255 atoms): 97 s on one H200.", "RPBE single point of the bicrystal, in our DFT code (255 atoms): 71 s on one H200.", "r²SCAN transmission in our DFT code, 2 runs (363 to 364 atoms): 379 to 380 s each on one H200.", "PBEsol transmission in our DFT code, 2 runs (363 to 364 atoms): 322 to 340 s each on one H200.", "LAK transmission in our DFT code, 2 runs (363 to 364 atoms): 389 to 390 s each on one H200.", "r²SCAN relaxation of the boundary with its guests taken out again, in our DFT code (255 atoms): 23 s on one H200."]}